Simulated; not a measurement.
{"formula": "Sc8IrGa3", "space_group": "P6_3mc", "property": "relaxed structure and formation energy", "method": {"name": "r²SCAN", "program": "dft", "known_error": "On alloys and other crystals with few anions or none in our tests, it missed measured formation enthalpies by 0.05 eV per atom and volumes by 1.5% on average. Its competing phases and elements may have used any of our builds. Put on one zero, their energies agreed within 0.13 meV per atom in nine of ten, but about one magnetic run in fifty ended in another state."}, "notes": ["A learned potential took the relaxation's first steps, and DFT finished it. No distortion of lower symmetry was looked for, except any that an order of spins or orbitals brings, so the crystal may be unstable against one.", "The hull is built from a list of measured and predicted phases of these elements, in the same method. Most of those were relaxed by a learned potential and then loosely by DFT, which in a few left the potential's cell as it was.", "In our tests the cohesive energies of 22 transition metals missed by 0.4 eV per atom on average, and a compound carries its elements' errors in proportion.", "A label such as Sc1 counts that element's sites, in the structure's order.", "The formation energy is relative to hcp Sc (ferromagnetic in r²SCAN, unlike the real metal; the moments lower that metal by about 40 meV per Sc atom), fcc Ir and α-Ga.", "Our list of phases has no other structure of this formula, so none was compared."], "caution": "Some of these results are doubtful; see the notes after them.", "structure": {"cell": {"a": 9.42, "c": 6.402}, "sites": [["Sc", "2a", 0, 0, 0], ["Sc", "2b", "1/3", "2/3", 0.1214], ["Sc", "6c", 0.1708, 0.8292, 0.7727], ["Sc", "6c", 0.4714, 0.5286, 0.4831], ["Ir", "2b", "1/3", "2/3", 0.7152], ["Ga", "6c", 0.1642, 0.8358, 0.2366]], "relaxed_in": "r²SCAN", "before_relaxation": {"source": "a guess, made by putting other elements into another crystal's structure, and relaxing or resizing it with learned potentials", "space_group": "P6_3mc", "cell": {"a": 9.409, "c": 6.377}, "sites": [["Sc", "2a", 0, 0, 0], ["Sc", "2b", "1/3", "2/3", 0.1227], ["Sc", "6c", 0.1709, 0.8291, 0.7716], ["Sc", "6c", 0.4725, 0.5275, 0.4802], ["Ir", "2b", "1/3", "2/3", 0.71], ["Ga", "6c", 0.1651, 0.8349, 0.2309]]}}, "values": {"formation_energy_eV_per_atom": -0.658, "energy_above_hull_meV_per_atom": 0, "cohesive_energy_eV_per_atom": 4.65, "band_gap_eV": 0.0, "states_at_fermi_level_per_eV_per_atom": 0.12, "unenhanced_sommerfeld_coefficient_mJ_per_K2_per_mol_of_atoms": 0.27, "density_g_per_cm3": 5.14, "volume_Å3_per_atom": 20.5, "magnetic_order": "none", "formation_energy_with_spin_orbit_eV_per_atom": -0.657, "band_gap_with_spin_orbit_eV": 0.0, "states_at_fermi_level_with_spin_orbit_per_eV_per_atom": null, "dimensions_of_bonding": 3, "is_polar": true, "nearest_neighbours_Å": {"Sc–Ir": 2.6, "Sc–Ga": 2.74}, "neighbours": {"Sc1": "6 Ga (3 at 3.08 and 3 at 3.17 Å) and 8 Sc (3 at 3.14, 2 at 3.20 and 3 at 3.29 Å)", "Sc2": "1 Ir at 2.60 Å, 3 Ga at 2.86 Å and 9 Sc (3 at 3.23, 3 at 3.31 and 3 at 3.47 Å)", "Sc3": "1 Ir at 2.68 Å, 4 Ga (2 at 2.74, 1 at 2.97 and 1 at 3.43 Å) and 7 Sc at 3.09 to 3.47 Å [distorted anticuboctahedron]", "Sc4": "1 Ir at 2.70 Å, 4 Ga (2 at 2.99 and 2 at 3.41 Å) and 8 Sc at 3.09 to 3.33 Å", "Ir": "7 Sc (1 at 2.60, 3 at 2.68 and 3 at 2.70 Å)", "Ga": "11 Sc at 2.74 to 3.43 Å"}, "lowest_mixture_of_other_formulas": [{"formula": "Sc2Ga", "space_group": "P6_3/mmc", "share_of_atoms": 0.375, "formation_energy_eV_per_atom": -0.543, "structure_is_by_analogy": true}, {"formula": "Sc3Ga2", "space_group": "I4/mcm", "share_of_atoms": 0.312, "formation_energy_eV_per_atom": -0.643, "structure_is_from": "the Materials Project"}, {"formula": "Sc11Ir4", "space_group": "Fm-3m", "share_of_atoms": 0.312, "formation_energy_eV_per_atom": -0.746, "structure_is_from": "the Materials Project"}], "energy_above_that_mixture_meV_per_atom": -20}, "notes_on_the_results": {"notes": ["The values with spin–orbit coupling rest on a further run, with no atom moved. All the others leave it out. The states vary steeply with energy near the Fermi level, so their average can be far from the density at that level itself.", "The states at the Fermi level are averaged over about 0.1 eV. Its bands overlap so little that this average may be what gives it most of them, so they and the Sommerfeld coefficient are only rough.", "The relaxed crystal is itself among the listed phases, one built by analogy with a form of Er₈CoGa₃.", "No lower state came from starting with parallel or opposed spins.", "It has no gap, as the valence and conduction bands overlap, by at least 0.03 eV.", "With spin–orbit coupling it has no gap, as the valence and conduction bands overlap by at least 0.15 eV. Without it there is none, as they overlap by at least 0.03 eV. The two overlaps come from different k-points, so a change in them needn't all be the coupling's.", "Its bands, in r²SCAN, touch or overlap only slightly, and that functional can close a real gap."]}, "run_times": {"relaxation_and_ground_state": ["The learned potential PET-MAD, first guess at the structure, which DFT may not use (24 atoms): 14 s on 4 vCPUs (AMD EPYC).", "r²SCAN single point, 2 runs (24 atoms): 30 s (96 k-points, light settings) and 70 s (36 k-points, spin-polarised) on 4 vCPUs (AMD EPYC).", "r²SCAN single point, 7 runs: from 19 s (24 atoms, 96 k-points, spin-polarised, light settings) to 74 s (48 atoms, 48 k-points, spin-polarised, light settings) on 16 vCPUs (AMD EPYC), summing to 4.0 min.", "r²SCAN relaxation (24 atoms, 96 k-points, 6 steps): 30 s on 16 vCPUs (AMD EPYC).", "r²SCAN single point with band energies, 3 runs (24 atoms, 150 k-points): from 28 s (bands at 18 k-points) to 98 s (bands at 166 k-points) on 16 vCPUs (AMD EPYC), summing to 2.8 min.", "r²SCAN single point with density of states (24 atoms, 45 k-points, 360-point k-mesh for the density of states): 18 s on 16 vCPUs (AMD EPYC).", "r²SCAN+SOC single point with density of states (24 atoms, 45 k-points, 360-point k-mesh for the density of states): 88 s on 16 vCPUs (AMD EPYC).", "r²SCAN+SOC single point with band energies (24 atoms, 45 k-points, bands at 9 k-points): 43 s on 16 vCPUs (AMD EPYC).", "Together these used 2.7 vCPU-hours."]}}